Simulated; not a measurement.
{"formula": "Cs3Sb2", "space_group": "C2/c", "property": "Mössbauer parameters", "of": {"nucleus": "121Sb"}, "method": {"name": "r²SCAN+rVV10", "program": "dft", "known_error": "In our tests its isomer shifts missed 16 measured ones by 0.5 mm/s on average, and its quadrupole couplings missed 83 measured ones of various elements, three of them Sb's, by 10% in the median."}, "notes": ["The parameters are for atoms at rest. Velocities are for the γ ray of 37.13 keV. The coupling is eQVzz, for the ground level's tabulated quadrupole moment Q of −543 mb (Stone, IAEA, INDC(NDS)-0833, 2021).", "The hyperfine field rests on the calculated magnetic order, leaves out its orbital and dipolar parts, and isn't given as a value. At Sb in Pd₂MnSb it was 15% too large (Phys. Rev. C 13, OSTI 7362589).", "The isomer shift is against InSb, from the density at the nucleus by a straight line that is fitted to the measured shifts of 16 sites. In our tests that line put InSb itself at +0.47 mm/s, and not at zero. How well it ranks similar crystals hasn't been tested.", "Spin–orbit coupling is left out, which can move the gradients at and beside Sb. In our tests it moved some heavy elements' by next to nothing, and Bi's in Bi₂Se₃ by over half.", "The gradients are those of the magnetic state, whose order, uneven filling of the orbitals or slight distortion can give a site a gradient or an asymmetry that the structure's symmetry forbids.", "Where the asymmetry is near 1, the signs and Vzz's axis say little."], "caution": "The crystal's structure or ground state is in some doubt; see the notes after the results.", "structure": {"cell": {"a": 9.866, "b": 10.001, "c": 10.027, "beta": 103.63}, "sites": [["Cs", "4e", 0, 0.1641, 0.25], ["Cs", "8f", 0.2148, 0.4533, 0.988], ["Sb", "8f", 0.0919, 0.2191, 0.6644]], "relaxed_in": "r²SCAN+rVV10", "starting_structure": "a calculated one, made by putting other elements into a structure from the Materials Project or the Crystallography Open Database and relaxing it with the learned potential PET-OMat"}, "values": {"sites": {"Sb": {"isomer_shift_mm_per_s": -0.08, "quadrupole_coupling_mm_per_s": -11.44, "Vzz_1e21_V_per_m2": 26.1, "asymmetry": 0.87, "Vzz_axis": "towards a neighbouring Sb", "contact_hyperfine_field_T": null}}}, "ground_state": {"method": "r²SCAN+rVV10", "program": "dft", "energy_above_hull_meV_per_atom": 21, "magnetic_order": "ferromagnetic", "kind_of_order_is_decided_in_this_method": false}, "notes_on_the_results": {"notes": ["At Sb the calculation gives a contact hyperfine field of −3.2 T, counted as positive along the crystal's net spin moment.", "By Löwdin's projections, Sb's valence shell holds 1.63 s and 3.60 p electrons, of which the p orbital along the axis of Vzz holds 0.98 electrons, and the two across it 1.31 each on average. These counts move charge from anions to cations, so they compare only between sites with like neighbours, and to about 0.03 electron. In our tests such counts followed large changes of a gradient, but not always those of about 10%. In a few test crystals an s electron was worth about −19 mm/s of shift, and a p electron +1.", "The remaining notes are on the crystal's structure and ground state.", "The magnetic order is undecided, since a rougher run with opposed spins, which are slight within the atomic spheres, ended near or below parallel spins and wasn't followed up. DFT often gives a metal weak moments that the real one lacks, so this one's may not be real."]}, "run_times": {"this_property": ["r²SCAN+rVV10 single point with electric field gradients, 2 runs (10 atoms, spin-polarised): 83 s (400 k-points) and 4.0 min (864 k-points) on 16 vCPUs.", "r²SCAN+rVV10 single point (10 atoms, 196 k-points, spin-polarised): 92 s on 16 vCPUs (Intel Xeon).", "Together these used 1.8 vCPU-hours."]}}